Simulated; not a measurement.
{"formula": "Sr3(PO4)2", "space_group": "R-3m", "property": "the elastic constants, and the bulk, shear and Young's moduli", "method": {"name": "small strains, starting from the crystal as relaxed in r²SCAN+D4", "program": "our DFT code", "run_in": "r²SCAN+D4", "as_run": ["Our DFT code strained the relaxed crystal, in r²SCAN+D4."], "in_general": "The cell is strained slightly along each independent direction, its atoms are relaxed, and the elastic constants are read from the stresses, in the ground state's own method and magnetic order. The moduli are Hill's means for a dense polycrystal at 0 K. They say how a perfect crystal gives at first, and nothing of when it yields or breaks. Our DFT code, VASP or ABINIT gives the forces and stresses, and our own scripts fit the constants to them. Outside our DFT code they also relax the atoms, and they correct VASP's stress for its cutoff."}, "notes": ["Our DFT code strained the relaxed crystal, in r²SCAN+D4."], "values": {"bulk_modulus_in_GPa": 100, "shear_modulus_in_GPa": 52, "Young's_modulus_in_GPa": 133}, "structure": {"cell": {"a": 5.373, "c": 19.761}, "sites": [["Sr", "3a", 0, 0, 0], ["Sr", "6c", 0, 0, 0.2064], ["P", "6c", 0, 0, 0.4067], ["O", "6c", 0, 0, 0.3293], ["O", "18h", 0.1564, 0.8436, 0.5667]], "relaxed_in": "r²SCAN+D4", "starting_structure": "a measured one from the Crystallography Open Database"}, "notes_on_the_results": {"notes": ["Elastic constants in GPa (atoms relaxed under strains of about 1%, x along a and y in the plane of a and b): C₁₁ = 164, C₁₂ = 66.7, C₁₃ = 57.2, C₃₃ = 211, C₄₄ = 49.9, C₁₄ = −10.6.", "A polycrystal, by Hill's mean: bulk modulus 99.8 GPa, shear modulus 52.0 GPa, Young's modulus 133 GPa, Poisson's ratio 0.28.", "A scan of these strained cells with the program dftd4 found no sharp step in D4."]}, "run_times": {"this_calculation": ["Our DFT code, r²SCAN+D4 relaxation in a fixed cell for the elastic constants, 4 runs (13 atoms, 128 k-points): from 9 s to 12 s (both of those: 5 steps) on 16 vCPUs, summing to 41 s.", "Our DFT code, r²SCAN+D4 relaxation in a fixed cell for the elastic constants (13 atoms, 128 k-points, 3 steps): 7 s on 4 vCPUs (AMD EPYC).", "dftd4, D4 dispersion coefficients under strain (13 atoms): 1 s on 4 vCPUs (AMD EPYC).", "Together these used 11 vCPU-minutes."]}}